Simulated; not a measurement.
{"formula": "Rh2Sn3S3", "space_group": "R-3", "property": "refractive index and optical absorption", "method": {"name": "r²SCAN by independent particles, moved to HSE06's gap, without excitons, local fields, phonons or spin–orbit coupling", "program": "dft", "known_error": "In our tests on 54 crystals with direct gaps over 1.2 eV, it missed the refractive index measured below the gap by 3% on average, while Abbe numbers were about a quarter too high, and absorption near the edge was often only half the measured."}, "notes": ["The onsets share the error of HSE06's gap. In our tests on 13 compounds of Ru, Rh or Os without moments, to which it gave under 2.3 eV, HSE06's gap was always wider than the measured one, by 0.35 eV on average."], "caution": "Some of these results are doubtful; see the notes after them.", "values": {"refractive_index_at_long_wavelengths": 3.67, "electronic_permittivity": 13.5, "refractive_index_at_589_nm": 4.68, "refractive_index_at_589_nm_by_polarisation": {"across c": 4.7, "along c": 4.64}, "birefringence_at_long_wavelengths": 0.002, "birefringence_at_589_nm": 0.062, "abbe_number": null, "onset_of_direct_absorption_at_1_per_μm_eV": 1.13, "onset_above_band_gap_eV": 0.13, "onset_of_direct_absorption_at_10_per_μm_eV": 2.09, "direct_absorption_at_589_nm_per_μm": 11, "efficiency_of_an_ideal_solar_cell_0.5_μm_thick_by_direct_absorption_percent": 27.4}, "structure": {"cell": {"a": 12.364, "c": 15.125}, "sites": [["Rh", "6c", 0, 0, 0.2427], ["Rh", "18f", -0.0005, 0.4973, 0.2414], ["Sn", "18f", 0.0157, 0.1774, 0.3394], ["Sn", "18f", 0.0579, 0.6011, 0.6027], ["S", "18f", 0.0191, 0.1824, 0.8337], ["S", "18f", 0.0509, 0.5998, 0.0995]], "relaxed_in": "r²SCAN", "starting_structure": "a calculated one from the Alexandria database"}, "ground_state": {"method": "r²SCAN", "program": "dft", "energy_above_hull_meV_per_atom": 0, "magnetic_order": "none"}, "notes_on_the_results": {"notes": ["Every transition is moved up by 0.35 eV, which makes the least direct gap 1.08 eV, as in HSE06. The band gap in HSE06 is 1.00 eV, and without phonons nothing is absorbed between the two.", "The transition across r²SCAN's least direct gap, at Γ, is allowed: its Kane energy 2|p|²/m is 1.56 eV, as a mean over polarisations (2.3 across c and 0.00 along c). That is summed over the 2 transitions within about 0.03 eV of the lowest.", "Some polarisation reaches 1 per μm at 1.10 eV, and at 1.25 eV all of them do, a spread of 0.15 eV. By axis, it is first reached at 1.10 eV across c and 1.25 eV along c.", "Up to 8 eV, the mean ε₂, smoothed by 0.1 eV, has a peak of 18 at 3.0 eV.", "Light of 589 nm lies above the direct gap, so the index there is the real part of a complex one, which we haven't tested and which can change fast with the wavelength. The mean index rises by 0.2139 from 656 to 486 nm, for an Abbe number of 17.3, which doesn't count, since the crystal absorbs at or near those wavelengths.", "Sunlight (AM1.5G) offers 48.3 mA/cm² above the band gap of 1.00 eV, of which a film 500 nm thick on a mirror, with no reflection at its front, absorbs 42.3 by direct transitions. With only the radiative loss of a perfect absorber with that gap, a film's efficiency would be 27.4%.", "The remaining notes are on the crystal's structure and ground state.", "At its size, the gap in r²SCAN is typically 20 to 40% too narrow, by our tests, and can be under half the real one."]}, "run_times": {"this_property": ["HSE06 single point with band energies (32 atoms, 3×3×3 k-mesh, bands at 4 k-points): 43 s on 32 vCPUs (AMD EPYC).", "HSE06 single point (32 atoms, 3×3×3 k-mesh): 78 s on 32 vCPUs (AMD EPYC).", "r²SCAN single point with independent-particle optics (32 atoms, 54 k-points, 355 bands, k·p interpolation between the k-points): 63 s on 16 vCPUs (AMD EPYC).", "r²SCAN single point with independent-particle optics (32 atoms, 54 k-points, 1 k-point for the optics, 85 empty bands): 34 s on 16 vCPUs (AMD EPYC).", "Together these used 90 vCPU-minutes."]}}